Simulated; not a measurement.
{"step": "CH3F* → CH3* + F*", "face": "ZrSi₂(021)", "about": "Part of a network of reactions for the thermal atomic layer deposition of ZrSi2 on itself. The slab was cut from the crystal at rev-vdW-DF2's lattice (a = 3.698, b = 14.789, c = 3.674 Å), and is 8.9 Å thick, with its lowest 56% of atoms held and Si outermost. In rev-vdW-DF2 it had the lowest surface energy, by only 2.8%, of 36 endings of 9 low-index faces that aren't polar, each in its smallest cell, at chemical potentials midway between those of the film's equilibria with its two neighbouring solids. In rev-vdW-DF2's tests of this slab with Cl, CO and an adatom, a finer k-mesh than the energies' moved an energy of adsorption by up to 0.02 eV (1.3%), a wider cell (where the site was the same) by 0.03 eV (2.3%), and more held layers by 0.10 eV (7.1%), where the percentages are of those energies' mean size. By rev-vdW-DF2's static energies this ending would take up more Si even at the film's Si-poor limit, so a lone fragment here binds to a face that would probably be partly covered.", "method": "Plane-wave PAW DFT in our DFT code. rev-vdW-DF2 made the structures and vibrations, from starts that learned potentials proposed, and r²SCAN+rVV10, optB88-vdW and RPBE are single points on those structures. optB88-vdW is close kin to rev-vdW-DF2, so their agreement shows little, and RPBE has no dispersion, so it binds large fragments too weakly. A star marks what is adsorbed. Each fragment is alone in its cell on a clean face, where a film that grows is crowded and rough. Energies are electronic, with no zero-point energy unless they say so. The slab is Zr18Si36, with its lowest 30 atoms held, in a cell of 0.92 nm² by 25 Å, with a dipole correction. Its k-mesh is 2×2 shifted for structures and 3×3 for energies, which are extrapolated from a Gaussian smearing of 0.2 eV. Each energy had a search for lower electronic states. rev-vdW-DF2's also tested for a magnet, and the other methods have spin only where it found one. Wavenumbers are with the slab held still, so by the reduced mass the stretch of a bond to one of its atoms is too low, by up to about half where that atom is much the lighter. Reactants and products are each at their lowest found, and apart, from runs that aren't among those timed here. Free molecules and solids were relaxed in rev-vdW-DF2 too, in cells and meshes of their own, and each method has one cutoff for them and the slab. Atoms count as bonded within 1.22 times the sum of their covalent radii plus 0.1 Å, and hollows of different stacking aren't told apart.", "search": "The learned potential PET-MAD began 18 scans and 40 guesses with the bonds half made, and refined the lowest, which it also tried at 24 other places. Another learned potential climbed from 32 copies of the lowest tops. DFT tried 3 of the lowest paths, and a lower one may exist. Moves between sites and conformers are taken to be faster than the step. One calculator jumped between all these structures, which is the likely cause of any warning on its trajectory's energy.", "known_errors": ["Against 15 barriers of small molecules on Ru, Rh, Ir and NiAl, derived from measurements (three are those of functionals that match molecular beams, one of them RPBE), the mean absolute error was 0.41 eV (46% of the mean size) in rev-vdW-DF2, 0.50 (55%) in r²SCAN+rVV10, 0.35 (39%) in optB88-vdW and 0.16 (18%) in RPBE. On average rev-vdW-DF2 put the 7 from the gas 0.56 eV (77%) too low, the 5 splittings on the surface 0.29 eV (31%) too low and the 3 recombinations 0.28 eV (22%) too high. In rev-vdW-DF2, 29 differences between them of over 0.2 eV (0.87 on average) were 58% off, and 86% had the right sign. So rev-vdW-DF2 missed our pass mark (0.2 eV and 25%, with differences under 50% off and 85% right in sign). RPBE met it. Trends between faces are barely tested. No measured case had a halogen, a precursor or a large ligand, or was on Mo or a silicide.", "A random 162 steps were searched again on PET-MAD alone, about three times as hard and from another seed. In rev-vdW-DF2 its top was over 0.1 eV lower (about 14% of a typical barrier) in 24, and that much higher in 11. Only 10 of the lower ones were converged saddles that lead to the products, and those were at most 0.5 eV lower.", "As a test of the program alone, VASP made r²SCAN+rVV10 single points on the same structures for 1099 steps of smaller fragments without spin. Its barriers differed from our DFT code's by a mean 0.004 eV (0.6% of their mean size), and by at most 0.03."], "outcome": "The top is a saddle that was converged on DFT's forces, with a negative curvature along its mode. DFT relaxations from its two sides gave the structures before and after it. Those could stop at 0.05 eV/Å, so either may be a shelf and no true minimum.", "top_above_the_reactants_eV": {"rev-vdW-DF2": 0.79, "r²SCAN+rVV10": 0.82, "optB88-vdW": 0.77, "RPBE": 0.83, "range": "0.06 eV, 7% of their mean size (0.05 eV without RPBE)"}, "top_above_the_free_molecule_eV": {"rev-vdW-DF2": 0.49, "r²SCAN+rVV10": 0.45, "optB88-vdW": 0.42, "RPBE": 0.95, "range": "0.53 eV, 92% of their mean size (0.07 eV without RPBE)", "signs": "agree"}, "reaction_energy_eV": {"rev-vdW-DF2": -2.65, "r²SCAN+rVV10": -2.9, "optB88-vdW": -2.62, "RPBE": -2.43, "range": "0.47 eV, 18% of their mean size (0.28 eV without RPBE)", "signs": "agree"}, "rates": {"about": "By transition-state theory, at kT/h over the highest in free energy of the top and the two sides, with no tunnelling, diffusion or count of equivalent paths. Where two fragments meet, a constant is per site, and is to be multiplied by both coverages. The adsorbate's atoms vibrate harmonically on a rigid slab, with imaginary modes and those under 50 cm⁻¹ raised to that, which understates the entropy of what is loosely bound.", "°C": [200, 300, 400], "forward": {"rev-vdW-DF2_zero_point_change_to_the_top_eV": -0.12, "rev-vdW-DF2_prefactor_over_the_top_at_300_°C_per_s": "1.6e+13", "log10_rate_constant_per_s": {"rev-vdW-DF2": [5.9, 7.2, 8.2], "r²SCAN+rVV10": [5.6, 7.0, 8.0], "optB88-vdW": [6.1, 7.4, 8.4], "RPBE": [5.5, 6.9, 8.0], "range": [0.6, 0.5, 0.4], "range_without_RPBE": [0.5, 0.4, 0.4]}}, "backward": {"rev-vdW-DF2_zero_point_change_to_the_top_eV": -0.05, "rev-vdW-DF2_prefactor_over_the_top_at_300_°C_per_s": "3.9e+14", "log10_rate_constant_per_s": {"rev-vdW-DF2": [-21.7, -15.3, -10.8], "r²SCAN+rVV10": [-24.7, -17.8, -12.9], "optB88-vdW": [-21.2, -14.8, -10.4], "RPBE": [-19.7, -13.6, -9.4], "range": [5.0, 4.2, 3.5], "range_without_RPBE": [3.5, 3.0, 2.5]}}, "from_the_gas": {"about": "Of an ideal gas that is trapped at every collision, and then either leaves or takes this step, on 15 sites a nm².", "collisions_per_site_and_s_at_10_Pa": [14000.0, 13000.0, 12000.0], "log10_chance_per_collision": {"rev-vdW-DF2": [-6.4, -5.4, -4.6], "r²SCAN+rVV10": [-6.0, -5.0, -4.4], "optB88-vdW": [-5.7, -4.8, -4.1], "RPBE": [-11.3, -9.4, -8.1], "range": [5.6, 4.6, 4.0], "range_without_RPBE": [0.7, 0.6, 0.5]}}}, "in_rev-vdW-DF2": {"apart": {"CH3F*": "F to 1 Zr", "CH3*": "C to 1 Si and 1 Zr; H to 1 Zr", "F*": "F to 1 Si and 1 Zr"}, "along_the_path": {"before": {"eV_against_the_top_on_the_structures_mesh": -0.8, "parting_C1–F5_Å": 1.43, "bonded": "F to 1 Zr"}, "top": {"eV_against_the_top_on_the_structures_mesh": 0.0, "parting_C1–F5_Å": 1.88, "bonded": "F to 1 Si and 1 Zr"}, "after": {"eV_against_the_top_on_the_structures_mesh": -2.8, "parting_C1–F5_Å": 4.68, "bonded": "C to 1 Si; F to 1 Si and 1 Zr"}}, "at_the_top": {"bonds_to_the_slab_Å": {"F5–Si(s)": [2.07], "F5–Zr(s)": [2.33]}, "own_bonds_Å": {"C1–H2": 1.09, "C1–H3": 1.09, "C1–H4": 1.09}, "bader_charge_e": -0.44, "bader_charges_e": {"C1": 0.09, "H2": 0.07, "H3": 0.07, "H4": 0.07, "F5": -0.73}, "work_function_eV": {"clean": 4.95, "with_it": 4.29}, "d_band_centre_of_the_bonded_atoms_when_clean_eV": 1.3, "moment_of_the_cell_μB": 0.66, "largest_move_of_a_slab_atom_Å": 0.32, "wavenumbers_cm-1": "366i 29i 28 52 141 184 213 691 700 1005 1371 1373 3027 3200 3202", "structure_Å": "C1 0.00 0.00 2.65; H2 -0.95 -0.53 2.70; H3 -0.01 1.09 2.64; H4 0.89 -0.50 3.03; F5 0.34 -0.26 0.82; Zr(s) -0.80 0.49 -1.07; Si(s) 1.52 -1.07 -0.68"}}, "notes": ["In RPBE the reactant lies above the free molecule at this structure, so that method's rates here mean little.", "The top's structure and vibrations were found without spin. Its single point has spin, which lowers it by 0.03 eV in rev-vdW-DF2.", "No barrier was sought between the gas and its adsorbed state."], "doubts": ["Some of these results are doubtful; see the notes after them."], "notes_on_the_results": {"doubts": ["The top has a force of 0.63 eV/Å in the run that gave its energy."]}, "run_times": ["a search for a fragment's poses with the learned potential PET-MAD (59 atoms): 166 s on 16 vCPUs (Intel Xeon).", "a search for a step's saddles with the learned potential PET-MAD (59 atoms): 949 s on 16 vCPUs (Intel Xeon).", "rev-vdW-DF2 search for a saddle and its ends in our DFT code, with the learned potential PET-MAD choosing the steps (59 atoms): 510 s on 16 vCPUs (AMD EPYC).", "rev-vdW-DF2 relaxation of a slab in our DFT code (54 atoms): 18 s on 16 vCPUs (AMD EPYC).", "rev-vdW-DF2 single point on a slab in our DFT code, with a search for lower electronic states, 3 runs (54 to 59 atoms): 11 to 222 s each on 16 vCPUs (AMD EPYC).", "r²SCAN+rVV10 single point on a slab in our DFT code, with a search for lower electronic states, 2 runs (54 to 59 atoms): 105 to 166 s each on 16 vCPUs (Intel Xeon).", "optB88-vdW single point on a slab in our DFT code, with a search for lower electronic states, 2 runs (54 to 59 atoms): 50 to 129 s each on 16 vCPUs (AMD EPYC, Intel Xeon).", "RPBE single point on a slab in our DFT code, with a search for lower electronic states, 2 runs (54 to 59 atoms): 16 to 260 s each on 16 vCPUs (AMD EPYC, Intel Xeon).", "searches for saddles and their ends with a learned potential, and not DFT (59 atoms): 9 s on one shared H100.", "rev-vdW-DF2 force constants of an adsorbate by finite differences in our DFT code (59 atoms): 386 s on 16 vCPUs (AMD EPYC)."]}